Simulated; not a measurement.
{"formula": "InCrSbO6", "space_group": "P4_2nm", "property": "band gap", "method": {"name": "HSE06, without phonons or spin–orbit coupling, but for the values that name the coupling", "program": "dft", "known_error": "In our tests on 44 magnetic insulators of 3d metals, HSE06 missed the measured gap, mostly an edge of absorption, by 0.7 eV on average, and was usually too wide."}, "notes": ["HSE06 can hold up moments and open a false gap in a compound that is really a metal, as many with one d electron or a mixed valence are.", "That is with the moments along c, and is only an estimate, since a magnet's band edges may be other states in the two methods.", "The remaining notes are on the crystal's structure and ground state.", "r²SCAN+U can choose the wrong magnetic order, or give one to a crystal that really has none."], "structure": {"cell": {"a": 4.653, "c": 9.362}, "sites": [["In", "2a", 0, 0, 0], ["Cr", "2a", 0, 0, 0.3316], ["Sb", "2a", 0, 0, 0.6652], ["O", "4c", 0.1813, 0.1813, 0.4949], ["O", "4c", 0.2006, 0.2006, 0.179], ["O", "4c", 0.2103, 0.2103, 0.8221]], "relaxed_in": "r²SCAN+U (U = 1 eV on Cr)", "starting_structure": "a calculated one from the Alexandria database"}, "values": {"band_gap_eV": 2.11, "gap_type": "direct", "valence_top_at": "Γ", "conduction_bottom_at": "Γ", "least_direct_gap_eV": 2.11, "band_gap_with_spin_orbit_eV": 2.11, "sizes_of_the_largest_moments_within_atomic_spheres_μB": {"Cr": 1.75}}, "ground_state": {"method": "r²SCAN+U", "program": "dft", "energy_above_hull_meV_per_atom": 69, "band_gap_eV": 0.59, "band_gap_with_spin_orbit_eV": 0.6, "magnetic_order": "ferromagnetic"}, "notes_on_the_results": {"notes": ["Both edges belong to the majority spin.", "Spin–orbit coupling doesn't change the gap in r²SCAN+U on this structure, and so is taken not to change HSE06's."]}, "run_times": {"this_property": ["HSE06 single point with band energies (18 atoms, 75 k-points, bands at 6 k-points, spin-polarised): 60 s on 16 vCPUs (AMD EPYC)."]}}